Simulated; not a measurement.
{"formula": "GdRhTe", "space_group": "F-43m", "property": "refractive index and optical absorption", "method": {"name": "r²SCAN by independent particles, moved to HSE06's gap, without excitons, local fields, phonons or spin–orbit coupling", "program": "dft", "known_error": "We have no test on magnets, and in our tests on 54 other crystals with direct gaps over 1.2 eV, it missed the refractive index measured below the gap by 3% on average."}, "notes": ["In a magnet one shift for all transitions is crude, and those within an ion's own shell, which colour many such crystals, are missing. r²SCAN misplaces the f levels of Gd, so the transitions from or to them are unreliable.", "Spin–orbit coupling, which is left out, may change the gap and this spectrum.", "The onsets share the error of HSE06's gap. In our tests on 13 compounds of Ru, Rh or Os without moments, to which it gave under 2.3 eV, HSE06's gap was always wider than the measured one, by 0.35 eV on average.", "The remaining notes are on the crystal's structure and ground state.", "r²SCAN can choose the wrong magnetic order, or give one to a crystal that really has none."], "caution": "Some of these results are doubtful; see the notes after them.", "values": {"refractive_index_at_long_wavelengths": 3.72, "electronic_permittivity": 13.8, "refractive_index_at_589_nm": 4.2, "abbe_number": null, "onset_of_direct_absorption_at_1_per_μm_eV": 1.11, "onset_above_band_gap_eV": 0.32, "onset_of_direct_absorption_at_10_per_μm_eV": 1.65, "direct_absorption_at_589_nm_per_μm": 22, "efficiency_of_an_ideal_solar_cell_0.5_μm_thick_by_direct_absorption_percent": 20.4}, "structure": {"cell": {"a": 6.544}, "sites": [["Gd", "4a", 0, 0, 0], ["Rh", "4c", 0.25, 0.25, 0.25], ["Te", "4b", 0.5, 0.5, 0.5]], "relaxed_in": "r²SCAN", "starting_structure": "a calculated one from the Open Quantum Materials Database"}, "ground_state": {"method": "r²SCAN", "program": "dft", "energy_above_hull_meV_per_atom": 0, "magnetic_order": "ferromagnetic"}, "notes_on_the_results": {"notes": ["Every transition is moved up by 0.32 eV, which makes the least direct gap 0.98 eV, as in HSE06. The band gap in HSE06 is 0.79 eV, and without a phonon or the flip of a spin nothing is absorbed between the two.", "The transition across r²SCAN's least direct gap, at Γ, is allowed: its Kane energy 2|p|²/m is 2.78 eV, as a mean over polarisations. That is summed over the 3 transitions within about 0.03 eV of the lowest. Another strong transition lies only 0.12 eV higher, and isn't counted.", "Up to 8 eV, the mean ε₂, smoothed by 0.1 eV, has peaks of 16 at 2.9 eV, 18 at 4.1 eV and 12 at 5.1 eV.", "Light of 589 nm lies above the direct gap, so the index there is the real part of a complex one, which we haven't tested and which can change fast with the wavelength. The index doesn't rise from 656 nm to 486, where it is 4.29 and 4.09, so it has no Abbe number.", "Sunlight (AM1.5G) offers 55.3 mA/cm² above the band gap of 0.79 eV, of which a film 500 nm thick on a mirror, with no reflection at its front, absorbs 44.5 by direct transitions. With only the radiative loss of a perfect absorber with that gap, a film's efficiency would be 20.4%.", "HSE06 can hold up moments and open a false gap in a compound of a 4d or 5d metal that is really a metal, as many ruthenates and molybdates are.", "The remaining notes are on the crystal's structure and ground state.", "In r²SCAN, a gap as narrow as this crystal's is often half the real one, or less."]}, "run_times": {"this_property": ["HSE06 single point (3 atoms, 5×5×5 k-mesh, spin-polarised): 12 s on 16 vCPUs (AMD EPYC).", "PBEsol+U single point, 2 runs (3 atoms, 4×4×4 k-mesh, spin-polarised): 5 s each on 4 vCPUs (Intel Xeon).", "PBEsol+U search for the lowest filling of the orbitals (3 atoms, 4×4×4 k-mesh, spin-polarised, light settings): 4 s on 4 vCPUs (Intel Xeon Platinum 8259CL).", "HSE06 single point (3 atoms, 5×5×5 k-mesh, spin-polarised): 21 s on 16 vCPUs (AMD EPYC).", "r²SCAN single point with independent-particle optics (3 atoms, 8×8×8 k-mesh, 60 bands, k·p interpolation between the k-points, spin-polarised): 40 s on 4 vCPUs (AMD EPYC).", "r²SCAN single point with independent-particle optics (3 atoms, 8×8×8 k-mesh, 1 k-point for the optics, 23 empty bands, spin-polarised): 20 s on 4 vCPUs (AMD EPYC).", "Together these used 14 vCPU-minutes."]}}